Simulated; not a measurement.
{"property": "how strain changes a hop's barrier", "host": "wurtzite ZnO", "formula": "ZnO", "defect": "an interstitial Mg", "symbol": "Mg_i", "method": "Plane-wave PAW DFT, in a supercell of 140 sites with one k-point away from Γ, Gaussian smearing of 0.01 eV and no symmetry, at 0 K and without vibrations, dispersion or spin–orbit coupling. The starts are the lowest form and the highest saddle of the lowest path for long-range travel that a search with elastic bands had found in r²SCAN, without strain and with an older build. r²SCAN relaxed the atoms to 0.005 eV/Å without strain, and to 0.01 at each strain of the series. The saddle, to twice those forces, came from a minimum-mode search that tested its curvature and order once but not its ends, and was mostly followed by relaxations across that mode and our own Newton steps along it. HSE06 and PBEsol each moved the atoms again, without strain. Each method has its own lattice and elastic constants, and its cutoff's middle is 570 eV in r²SCAN, 510 eV in HSE06 and 510 eV in PBEsol. Each relaxed cell was searched for lower electronic states. A strained one starts from the unstrained structure and magnetic order, so another form may come lower under strain. Dipoles come from the stress less the perfect supercell's, averaged over the defect's own symmetry. Charged formation energies have Kumagai and Oba's correction, with r²SCAN's static permittivity and its slope in the strain. Their dipoles take the band edge's own slope, in place of the program's estimated offset. A barrier is a plain difference of energies.", "known_error": "This kind missed its check against measurements. The main methods missed five measured migration volumes, all small, by 93% of their mean size on average. Only one was in a host with a gap, germanium, where r²SCAN has the right sign but over twice the size. No saddle's anisotropy was checked. A migration volume can depend on the supercell's size, mostly in oxides and Ge. In r²SCAN a larger supercell changed 13 of 77 migration volumes by over 10% and 0.5 Å³, with a median of 19% among those. Ten of them were among the 32 in oxides, and two among the five in Ge.", "definitions": "Strain and stress are positive in tension. The conventional cell's a lies along x and its b in the plane of x and y, and tensors are listed as xx, yy, zz, yz, xz and xy. The elastic dipole is minus the formation energy's slope in the strain, with the atoms' chemical potentials fixed. The relaxation volume is that energy's slope in the pressure, where 1 Å³ is 6.24 meV/GPa. It's the crystal's change of volume at a fixed number of sites. An atom's listed neighbours are only its nearest, and may leave out bonds that are over about a tenth longer. A charged defect's values depend on where its electrons go, and have the Fermi level tied to the valence band's top unless they name the conduction band. Where a strain splits either edge, dipoles and slopes take its mean. The barrier is the saddle's energy over the lowest form's, which needn't lie beside it, and leaves out the defect's formation. The migration dipole is the saddle's less the mean over the lowest form's orientations, and a positive migration volume means that pressure raises the barrier. Under biaxial strain the crystal is a film on the named plane with a free face, and under uniaxial stress a bar along the named direction with free sides, both by linear elasticity. Slopes are for the printed orientation under each equivalent plane or direction. The series takes at each sign the one that lowers the energy most, as if the defect could turn, and does so for the form and the saddle separately, so it gives the easiest copy of this hop, which needn't be enough for long-range travel. The barrier's slopes hold only while a strain splits the lowest form's orientations by less than kT.", "notes": ["Another form lay within 0.15 eV of the lowest, and could fall below it under strain.", "Another path's top lay within 0.15 eV of this saddle, and could come lower under strain.", "This charge needn't be the stable one at a given Fermi level.", "Without strain, one such path runs only within one plane, or any equivalent one, and the search found none as low that spreads further."], "host_crystal": {"space_group": "P6_3mc", "a_b_c_Å": {"r²SCAN": [3.236, 3.236, 5.211], "HSE06": [3.249, 3.249, 5.221], "PBEsol": [3.23, 3.23, 5.213]}, "volume_per_atom_Å3": {"r²SCAN": 11.81, "HSE06": 11.94, "PBEsol": 11.77}, "bulk_modulus_GPa": {"r²SCAN": 150, "HSE06": 145, "PBEsol": 145}, "elastic_constants_in_r²SCAN_GPa": {"C11": 210, "C12": 130, "C13": 113, "C33": 222, "C44": 38, "C66": 40}, "band_gap_eV": {"r²SCAN": 1.26, "HSE06": 2.52, "PBEsol": 0.72}, "gap_under_pressure_meV_per_GPa": {"r²SCAN": 10.3, "HSE06": 16.1, "PBEsol": 9.9}}, "lowest_form": {"charge": 2, "net_spin_μB": 0, "structure_in_r²SCAN": {"point_group_within_0.1_Å": "3m", "in_words": "One Mg lies between the sites, with 3 O at 2.03 Å, 3 O at 2.20 to 2.21 Å, 3 Zn at 2.43 Å and 3 Zn at 2.71 to 2.72 Å. The host's other largest moves are Zn by 0.39 Å, Zn by 0.39 Å and Zn by 0.39 Å.", "nearest_atoms_Å": ["Mg 0.00 0.00 0.00", "O 1.52 -0.88 1.02", "O 0.00 1.75 1.02", "O -1.52 -0.88 1.02", "O 0.00 -1.73 -1.37", "O 1.50 0.87 -1.37", "O -1.50 0.87 -1.37", "Zn 0.00 2.20 -1.04", "Zn 1.90 -1.10 -1.05", "Zn -1.90 -1.09 -1.05", "Zn 1.71 0.98 1.87", "Zn -1.71 0.98 1.87", "Zn 0.00 -1.98 1.86"]}, "Bader_charges_and_volumes_in_r²SCAN": "Mg +1.73 e and 4.3 Å³; the perfect host's O -1.29 e and 13.1 Å³; the perfect host's Zn +1.29 e and 10.5 Å³", "elastic_dipole_eV": {"r²SCAN": [12.9, 12.9, 8.1, 0.0, 0.0, 0.0], "HSE06": [12.3, 12.3, 7.0, 0.0, 0.0, 0.0], "PBEsol": [12.8, 12.8, 8.0, 0.0, 0.0, 0.0]}, "relaxation_volume_Å3": {"r²SCAN": 12.0, "HSE06": 11.5, "PBEsol": 12.4}, "relaxation_volume_with_the_Fermi_level_at_the_conduction_band_Å3": {"r²SCAN": 15.3, "HSE06": 16.7, "PBEsol": 15.5}}, "saddle": {"charge": 2, "net_spin_μB": 0, "structure_in_r²SCAN": {"point_group_within_0.1_Å": "1", "in_words": "One Mg lies between the sites, with 3 O at 1.87 to 1.98 Å and 3 Zn at 2.54 to 2.71 Å. One Zn lies between the sites, with 6 O at 2.00 to 2.39 Å, 2 Zn at 2.40 to 2.47 Å, 1 Mg at 2.54 Å and 1 Zn at 2.68 Å. A site of Zn, which in the perfect crystal has 4 neighbours at a mean 1.97 Å, is empty, with 3 O at 1.92 to 1.98 Å and 1 O at 2.23 Å from its middle. The host's other largest moves are Zn by 0.38 Å and Zn by 0.32 Å.", "nearest_atoms_Å": ["Zn 1.32 0.36 0.38", "Mg -1.15 0.01 -0.08", "O -2.04 -1.37 -0.99", "O -0.17 -0.30 1.62", "O -0.13 1.50 -0.83", "O 1.55 -1.19 -0.86", "O 2.97 -0.34 1.57", "O 1.45 2.31 1.57", "O 3.02 1.47 -0.88", "Zn 3.39 -0.48 -0.48", "Zn 1.49 2.69 -0.42", "Zn -3.70 -0.46 -0.35", "Zn 1.44 -1.40 2.40", "Zn -1.80 2.63 -0.31"]}, "Bader_charges_and_volumes_in_r²SCAN": "Mg +1.73 e and 5.2 Å³; Zn +1.25 e and 8.7 Å³", "elastic_dipole_eV": {"r²SCAN": [14.5, 14.3, 10.7, -0.9, 0.0, 1.2], "HSE06": [14.0, 13.6, 9.2, -0.8, -0.2, 1.1], "PBEsol": [14.5, 14.0, 10.4, -0.8, 0.1, 1.2]}, "relaxation_volume_Å3": {"r²SCAN": 14.0, "HSE06": 13.5, "PBEsol": 14.2}, "relaxation_volume_with_the_Fermi_level_at_the_conduction_band_Å3": {"r²SCAN": 17.3, "HSE06": 18.7, "PBEsol": 17.4}}, "hop": {"largest_moves_between_its_ends": "Zn by (1.4, 1.1, 1.2) Å and Mg by (1.4, -1.1, -1.1) Å", "barrier_eV": {"r²SCAN": 0.91, "HSE06": 0.97, "PBEsol": 0.84}, "migration_dipole_eV": {"r²SCAN": [1.6, 1.4, 2.6, -0.9, 0.0, 1.2], "HSE06": [1.8, 1.4, 2.3, -0.8, -0.2, 1.1], "PBEsol": [1.7, 1.1, 2.4, -0.8, 0.1, 1.2]}, "migration_volume_Å3": {"r²SCAN": 2.0, "HSE06": 2.0, "PBEsol": 1.9}, "slopes_of_the_barrier": {"meV_per_%_of_biaxial_strain": {"(0 0 1)": {"r²SCAN": -4, "HSE06": -10, "PBEsol": -5}}, "meV_per_%_of_strain_under_uniaxial_stress": {"[1 0 0]": {"r²SCAN": -2, "HSE06": -6, "PBEsol": -5}, "[1 1 0]": {"r²SCAN": -16, "HSE06": -15, "PBEsol": -15}, "[0 1 0]": {"r²SCAN": 16, "HSE06": 13, "PBEsol": 16}}}, "classical_rates_with_an_assumed_prefactor_of_1e13_per_s": {"at_400_°C": {"log10_of_hops_per_s": {"r²SCAN": 6.1, "HSE06": 5.7, "PBEsol": 6.7}, "factor_at_1_GPa_of_pressure": {"r²SCAN": 0.81, "HSE06": 0.81, "PBEsol": 0.81}, "range_of_the_methods_in_decades": 1.0}}}, "agreement_of_the_methods": "Each of the defect's volumes and slopes has 3 methods. Of the 8 that aren't close to zero, they agree on every sign, and their range is a median 8% of the largest size.", "series_in_r²SCAN": {"hydrostatic_pressure": {"volume_change_%": [-1.5, 0.0, 1.5], "pressure_GPa": [2.33, 0.0, -2.17], "lowest_form": {"mean_distance_from_Mg_to_its_6_nearest_O_Å": [2.106, 2.12, 2.133]}, "saddle": {"mean_distance_from_Mg_to_its_3_nearest_O_Å": [1.932, 1.938, 1.944]}, "barrier_eV": [0.943, 0.915, 0.887]}, "biaxial_strain_on_(0 0 1)": {"strain_%": [-2.0, -1.0, 0.0, 1.0, 2.0], "stress_GPa": [-4.6, -2.27, 0.0, 2.19, 4.27], "volume_change_per_unit_strain": 0.98, "lowest_form": {"mean_distance_from_Mg_to_its_6_nearest_O_Å": [2.105, 2.112, 2.12, 2.127, 2.134]}, "saddle": {"mean_distance_from_Mg_to_its_3_nearest_O_Å": [1.933, 1.935, 1.938, 1.939, 1.943]}, "barrier_eV": [0.912, 0.916, 0.915, 0.909, 0.898]}, "uniaxial_stress_along_[1 0 0]_unless_another_is_named": {"strain_%": [-1.0, 0.0, 1.0], "stress_GPa": [-1.21, 0.0, 1.18], "volume_change_per_unit_strain": 0.26, "lowest_form": {"mean_distance_from_Mg_to_its_6_nearest_O_Å": [2.118, 2.12, 2.122]}, "saddle": {"direction": ["[0 1 0]", null, "[1 1 0]"], "mean_distance_from_Mg_to_its_3_nearest_O_Å": [1.941, 1.938, 1.943]}, "barrier_eV": [0.896, 0.915, 0.895]}}, "run_times": ["r²SCAN relaxation and search for lower states of the perfect supercell, in the DFT code (140 atoms): 112 s on 8 vCPUs (AMD EPYC).", "r²SCAN relaxation and search for lower states, in the DFT code (141 atoms): 348 s on 8 vCPUs (Intel Xeon).", "r²SCAN relaxations and searches for lower states under strain of the perfect supercell, in the DFT code, 5 runs (140 atoms): 156 to 310 s each on 8 vCPUs (AMD EPYC).", "r²SCAN relaxations and searches for lower states under strain, in the DFT code (141 atoms): 814 s on 8 vCPUs (AMD EPYC).", "r²SCAN saddle search and search for lower states, in the DFT code (141 atoms): 640 s on 8 vCPUs (AMD EPYC).", "r²SCAN saddle searches and searches for lower states under strain, in the DFT code (141 atoms): 1,432 s on 8 vCPUs (Intel Xeon).", "HSE06 relaxation and search for lower states of the perfect supercell, in the DFT code (140 atoms): 24 s on one H200.", "HSE06 relaxation and search for lower states, in the DFT code (141 atoms): 23 s on one H200.", "HSE06 saddle search and search for lower states, in the DFT code (141 atoms): 27 s on one H200.", "PBEsol relaxation and search for lower states of the perfect supercell, in the DFT code (140 atoms): 54 s on 8 vCPUs (AMD EPYC).", "PBEsol relaxation and search for lower states, in the DFT code (141 atoms): 91 s on 8 vCPUs (AMD EPYC).", "PBEsol saddle search and search for lower states, in the DFT code (141 atoms): 93 s on 8 vCPUs (AMD EPYC)."]}